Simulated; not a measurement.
{"formula": "Mg4RhPt3", "space_group": "P4/mmm", "property": "relaxed structure and formation energy", "method": {"name": "r²SCAN", "program": "our DFT code", "known_error": "On alloys and other crystals with few anions or none in our tests, it missed measured formation enthalpies by 0.05 eV per atom and volumes by 1.5% on average. Its competing phases and elements may have used any of our builds. Put on one zero, their energies agreed within 0.13 meV per atom in nine of ten, but about one magnetic run in fifty ended in another state."}, "notes": ["A learned potential took the relaxation's first steps, and DFT finished it. No distortion of lower symmetry was looked for, except any that an order of spins or orbitals brings, so the crystal may be unstable against one.", "The values with spin–orbit coupling rest on a further run, with no atom moved. All the others leave it out. In our tests on six compounds, our DFT code and VASP differed by 0.01 eV per atom on average in the coupling's effect on the formation energy.", "The hull is built from a list of measured and predicted phases of these elements, in the same method. Most of those were relaxed by a learned potential and then loosely by DFT, which in a few left the potential's cell as it was.", "In our tests the cohesive energies of 22 transition metals missed by 0.4 eV per atom on average, and a compound carries its elements' errors in proportion.", "The states at the Fermi level are averaged over about 0.1 eV.", "A label such as Mg1 counts that element's sites, in the structure's order.", "The formation energy is relative to hcp Mg, fcc Rh and fcc Pt."], "caution": "Some of these results are doubtful; see the notes after them.", "structure": {"cell": {"a": 3.142, "c": 12.316}, "sites": [["Mg", "2g", 0, 0, 0.12], ["Mg", "2g", 0, 0, 0.3733], ["Rh", "1c", 0.5, 0.5, 0], ["Pt", "1d", 0.5, 0.5, 0.5], ["Pt", "2h", 0.5, 0.5, 0.2479]], "relaxed_in": "r²SCAN", "before_relaxation": {"source": "a calculated one from the Alexandria database", "space_group": "P4/mmm", "cell": {"a": 3.196, "c": 12.27}, "sites": [["Mg", "2g", 0, 0, 0.1206], ["Mg", "2g", 0, 0, 0.3743], ["Rh", "1c", 0.5, 0.5, 0], ["Pt", "1d", 0.5, 0.5, 0.5], ["Pt", "2h", 0.5, 0.5, 0.2486]]}}, "values": {"formation_energy_eV_per_atom": -0.803, "energy_above_hull_meV_per_atom": 24, "cohesive_energy_eV_per_atom": 4.47, "band_gap_eV": 0.0, "states_at_fermi_level_per_eV_per_atom": 0.28, "unenhanced_sommerfeld_coefficient_mJ_per_K2_per_mol_of_atoms": 0.67, "density_g_per_cm3": 10.73, "volume_Å3_per_atom": 15.2, "magnetic_order": "none", "formation_energy_with_spin_orbit_eV_per_atom": -0.772, "band_gap_with_spin_orbit_eV": 0.0, "states_at_fermi_level_with_spin_orbit_per_eV_per_atom": 0.28, "dimensions_of_bonding": 3, "is_polar": false, "nearest_neighbours_Å": {"Mg–Rh": 2.67, "Mg–Pt": 2.71}, "neighbours": {"Mg1": "4 Rh at 2.67 Å, 4 Pt at 2.72 Å and 6 Mg (1 at 2.96, 1 at 3.12 and 4 at 3.14 Å)", "Mg2": "8 Pt at 2.71 Å and 6 Mg (2 at 3.12 and 4 at 3.14 Å)", "Rh": "8 Mg at 2.67 Å, 2 Pt at 3.05 Å and 4 Rh at 3.14 Å", "Pt1": "8 Mg at 2.71 Å and 6 Pt (2 at 3.11 and 4 at 3.14 Å)", "Pt2": "8 Mg (4 at 2.71 and 4 at 2.72 Å), 1 Rh at 3.05 Å and 5 Pt (1 at 3.11 and 4 at 3.14 Å)"}, "lowest_mixture_of_other_formulas": [{"formula": "Mg3RhPt2", "space_group": "P-3m1", "share_of_atoms": 0.75, "formation_energy_eV_per_atom": -0.799, "structure_is_by_analogy": true}, {"formula": "MgPt", "space_group": "P4/mmm", "share_of_atoms": 0.25, "formation_energy_eV_per_atom": -0.912, "structure_is_by_analogy": true}], "energy_above_that_mixture_meV_per_atom": 24}, "notes_on_the_results": {"notes": ["In a separate calculation of its elastic constants at 0 K, a strain lowered the structure's energy, so it came out mechanically unstable. These values are for it undistorted.", "Another structure of this formula, one built by analogy with a form of Mg₄Pt₃Cu, in space group I4/mmm, lies 20 meV per atom below the crystal. That structure has a formation energy of −0.823 eV per atom and 15.1 Å³ per atom, and is listed with 8 atoms in its primitive cell. On its own mesh of k-points, that structure's gap is zero in r²SCAN.", "No lower state came from starting with parallel or opposed spins."]}, "run_times": {"relaxation_and_ground_state": ["The learned potential PET-MAD, first guess at the structure, which DFT may not use (8 atoms): 13 s on 4 vCPUs (AMD EPYC).", "Our DFT code, r²SCAN single point, 9 runs: from 7 s (8 atoms, 256 k-points, light settings) to 23 s (16 atoms, 128 k-points, spin-polarised, light settings) on 4 vCPUs, summing to 2.0 min.", "Our DFT code, r²SCAN single point (16 atoms, 128 k-points, spin-polarised, light settings): 12 s on 16 vCPUs (AMD EPYC).", "Our DFT code, r²SCAN relaxation (8 atoms, 288 k-points, 5 steps): 14 s on 4 vCPUs (AMD EPYC).", "Our DFT code, r²SCAN relaxation (8 atoms, 726 k-points, 5 steps): 9 s on 16 vCPUs (AMD EPYC).", "Our DFT code, r²SCAN single point with band energies (8 atoms, 392 k-points, bands at 198 k-points): 20 s on 4 vCPUs (AMD EPYC).", "Our DFT code, r²SCAN single point with density of states (8 atoms, 243 k-points, 1,944-point k-mesh for the density of states): 13 s on 4 vCPUs (AMD EPYC).", "Our DFT code, r²SCAN+SOC single point with density of states (8 atoms, 243 k-points, 1,944-point k-mesh for the density of states): 19 s on 16 vCPUs (AMD EPYC).", "Together these used 23 vCPU-minutes."]}}